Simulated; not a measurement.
{"formula": "LiGaSnO4", "space_group": "Imma", "property": "relaxed structure and formation energy", "method": {"name": "r²SCAN", "program": "dft", "known_error": "On oxides and halides in our tests, it missed measured formation enthalpies by 0.07 eV per atom and volumes by 1% on average. Its competing phases and elements may have used any of our builds. Put on one zero, their energies agreed within 0.13 meV per atom in nine of ten, but about one magnetic run in fifty ended in another state."}, "notes": ["A learned potential took the relaxation's first steps, and DFT finished it. No distortion of lower symmetry was looked for, except any that an order of spins or orbitals brings, so the crystal may be unstable against one.", "The values with spin–orbit coupling rest on a further run, with no atom moved. All the others leave it out.", "The hull is built from a list of measured and predicted phases of these elements, in the same method. Most of those were relaxed by a learned potential and then loosely by DFT, which in a few left the potential's cell as it was.", "A label such as O1 counts that element's sites, in the structure's order.", "The formation energy is relative to bcc Li, α-Ga, grey Sn and O₂ molecules.", "Our list of phases has no other structure of this formula, so none was compared.", "The gap in r²SCAN is typically 20 to 30% too narrow, by our tests."], "structure": {"cell": {"a": 6.212, "b": 5.904, "c": 8.538}, "sites": [["Li", "4e", 0, 0.25, 0.6218], ["Ga", "4a", 0, 0, 0], ["Sn", "4c", 0.25, 0.25, 0.25], ["O", "8h", 0, 0.0159, 0.2381], ["O", "8i", 0.2177, 0.25, 0.01]], "relaxed_in": "r²SCAN", "before_relaxation": {"source": "a guess, made by putting other elements into a known structure and scaling its cell", "space_group": "Imma", "cell": {"a": 6.124, "b": 6.208, "c": 8.763}, "sites": [["Li", "4e", 0, 0.25, 0.6123], ["Ga", "4a", 0, 0, 0], ["Sn", "4c", 0.25, 0.25, 0.25], ["O", "8h", 0, 0.028, 0.2455], ["O", "8i", 0.2348, 0.25, 0.0191]]}}, "values": {"formation_energy_eV_per_atom": -2.025, "energy_above_hull_meV_per_atom": 43, "cohesive_energy_eV_per_atom": 4.74, "band_gap_eV": 3.49, "gap_is_direct": true, "least_direct_gap_eV": 3.49, "density_g_per_cm3": 5.5, "volume_Å3_per_atom": 11.18, "magnetic_order": "none", "formation_energy_with_spin_orbit_eV_per_atom": -2.021, "band_gap_with_spin_orbit_eV": 3.49, "least_direct_gap_with_spin_orbit_eV": 3.49, "dimensions_of_bonding": 3, "is_polar": false, "nearest_neighbours_Å": {"Li–O": 1.97, "Ga–O": 2.0, "Sn–O": 2.06}, "neighbours": {"Li": "4 O (2 at 1.97 and 2 at 2.08 Å) [LiO₄ tetrahedron, angles 105 to 115°]", "Ga": "6 O (4 at 2.00 and 2 at 2.04 Å) [GaO₆ octahedron, angles 85 to 95°]", "Sn": "6 O (2 at 2.06 and 4 at 2.08 Å) [SnO₆ octahedron, angles 83 to 97°]", "O1": "1 Li at 1.97 Å, 1 Ga at 2.04 Å and 2 Sn at 2.08 Å", "O2": "2 Ga at 2.00 Å, 1 Sn at 2.06 Å and 1 Li at 2.08 Å"}, "shortest_distances_of_other_pairs_Å": {"Ga–Ga": 2.95, "Ga–Sn": 3.02, "Sn–Sn": 3.11, "Li–Sn": 3.51, "Li–Ga": 3.55, "Li–Li": 3.61}, "lowest_mixture_of_other_formulas": [{"formula": "LiGaO2", "space_group": "Pna2_1", "share_of_atoms": 0.571, "formation_energy_eV_per_atom": -2.217, "structure_is_from": "the Materials Project"}, {"formula": "SnO2", "space_group": "P4_2/mnm", "share_of_atoms": 0.429, "formation_energy_eV_per_atom": -1.869, "structure_is_from": "the Materials Project"}], "energy_above_that_mixture_meV_per_atom": 43}, "notes_on_the_results": {"notes": ["Through its 4 O, Li shares corners with 6 Ga and 6 Sn. Through its 6 O, Ga shares edges with 2 Ga and 4 Sn, and corners with 6 Li. Through its 6 O, Sn shares edges with 4 Ga and 2 Sn, and corners with 6 Li.", "No moments survive from a start with parallel spins.", "The band gap is direct, at Γ."]}, "run_times": {"relaxation_and_ground_state": ["The learned potential PET-MAD, first guess at the structure, which DFT may not use (14 atoms): 19 s on 4 vCPUs (AMD EPYC).", "r²SCAN single point, 3 runs (14 atoms): from 6 s (48 k-points) to 19 s (288 k-points) on 4 vCPUs (Intel Xeon), summing to 36 s.", "r²SCAN relaxation (14 atoms, 4×4×4 k-mesh, 6 steps): 13 s on 4 vCPUs (Intel Xeon).", "r²SCAN single point with band energies, 2 runs (14 atoms, 4×4×4 k-mesh): 6 s (bands at 4 k-points) and 13 s (bands at 92 k-points) on 4 vCPUs (Intel Xeon).", "r²SCAN+SOC single point with band energies (14 atoms, 48 k-points, bands at 10 k-points): 9 s on 16 vCPUs (Intel Xeon).", "Together these used 8.2 vCPU-minutes."]}}